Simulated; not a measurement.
{"formula": "La3Co2Ga9", "space_group": "Immm", "property": "orbital make-up of the electronic states", "method": {"name": "r²SCAN, with Löwdin's projections of the states", "program": "our DFT code", "known_error": "In our tests on 61 crystals, our DFT code and VASP agreed within 0.05 eV on a centre and 1 point on a share nine times in ten, but another choice of orbitals often changes a share by 10 to 60% of itself, and typically moves a centre by 0.1 eV, or by 0.3 for an early metal's d and 0.7 for a metal's p."}, "notes": ["Our DFT code projects the states on free atoms' orbitals, made orthogonal by Löwdin's method, and our own script averages over energy, so counts and shares are approximate.", "A shell's centre is the mean energy of the middle 80% of its filled states, over all its element's atoms, and its marks are the means around their 10% and 90% points. Its count includes its share of the bonds, so a formally empty shell has one too.", "Energies are from the Fermi level, and states are counted down to −12 eV, or −17 for La 5d, Ga 4s and Ga 4p. A shell may have gaps between its marks, so its centre is a mean and needn't be a level. Weight in a distant band can pull a mark far out, and the centre too.", "Densities of states are of both spins, and are converged to about 5%, except beside narrow peaks and in dips. Those at the Fermi level are averaged over about 0.1 eV, so beside a steep edge they take in its tail.", "The rest of the states lies in shells that aren't named, such as most elements' outer s, or in no orbital, as between the atoms. Most metals' empty p shells aren't projected on, so their neighbours' counts and shares take in part of that weight.", "The d shell of La is wide enough to take in part of the neighbours' states, so its weight in the filled states and at the Fermi level can be too high.", "The f shell of La is empty in the free atom, so its count is mixed in from other states, and its weight in the filled states and at the Fermi level depends much on the projection.", "The remaining notes are on the crystal's structure and ground state.", "r²SCAN puts the magnetic metals Cr, Fe and Co too low in energy beside many of their compounds, so one that has been made can seem unstable, most of all where that element is among its competing phases.", "A non-collinear magnetic order, of which none was calculated, may be lower.", "r²SCAN can give a metal moments that are too large, or that the real one lacks, and can choose the wrong order."], "values": {"filled_shells": {"La 5d": {"electrons_per_atom": 2.3, "centre_eV": -2.58, "lower_mark_eV": -7.3, "upper_mark_eV": -0.4}, "La 4f": {"electrons_per_atom": 0.2, "centre_eV": -1.61, "lower_mark_eV": -4.8, "upper_mark_eV": -0.2}, "Co 3d": {"electrons_per_atom": 7.8, "centre_eV": -1.94, "lower_mark_eV": -3.3, "upper_mark_eV": -0.6}, "Ga 4s": {"electrons_per_atom": 1.0, "centre_eV": -6.65, "lower_mark_eV": -9.2, "upper_mark_eV": -2.7}, "Ga 4p": {"electrons_per_atom": 2.1, "centre_eV": -3.14, "lower_mark_eV": -7.9, "upper_mark_eV": -0.7}}, "states_at_the_fermi_level_per_eV_per_atom": 0.26, "mean_states_per_eV_per_atom_in_ranges_from_the_fermi_level": {"−1.5 to 0 eV": 0.67, "−0.3 to 0 eV": 0.48, "0 to 0.3 eV": 0.2, "0 to 1.5 eV": 0.45}, "shares_at_the_fermi_level_percent": {"Ga 4p": 32, "Co 3d": 30, "La 5d": 25, "Ga 4s": 5, "La 4f": 4, "the rest": 4}, "states_at_the_fermi_level_per_eV_per_atom_of_its_element": {"La 5d": 0.3, "La 4f": 0.051, "Co 3d": 0.54, "Ga 4s": 0.019, "Ga 4p": 0.13}}, "structure": {"cell": {"a": 4.333, "b": 9.634, "c": 12.769}, "sites": [["La", "2a", 0, 0, 0], ["La", "4i", 0, 0, 0.3056], ["Co", "4h", 0, 0.1914, 0.5], ["Ga", "2d", 0.5, 0, 0.5], ["Ga", "8l", 0, 0.2822, 0.1316], ["Ga", "8l", 0, 0.3582, 0.3472]], "relaxed_in": "r²SCAN", "starting_structure": "a calculated one from the Alexandria database"}, "ground_state": {"method": "r²SCAN", "program": "our DFT code", "energy_above_hull_meV_per_atom": 90, "magnetic_order": "antiferromagnetic"}, "notes_on_the_results": {"notes": ["Within 1.5 eV of the Fermi level the density of states, per eV and atom and averaged over about 0.1 eV, is highest (0.86) at −1.00 eV. Within 1.5 eV of the Fermi level it is lowest (0.19) at +0.20 eV."]}, "run_times": {"this_property": ["Our DFT code, r²SCAN single point with density of states (28 atoms, 9×9×9 k-mesh, 16×16×16 k-mesh for the density of states, spin-polarised): 17 min on 32 vCPUs (Intel Xeon)."]}}